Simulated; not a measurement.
{"material": "MoN on BP(110)", "family": "semiconductors under one contact", "design": {"semiconductor": "BP", "face": "(110)", "contact": "MoN"}, "name": "MoN on BP(110)", "semiconductor": "BP", "semiconductor_face": "(110)", "contact": "MoN", "contact_structure": "rock salt", "contact_space_group": "Fm-3m", "spin": "none, so any magnetic order is left out", "terminating_element": null, "segregated_element": null, "method": "Periodic cells of alternating semiconductor and contact, each with two interfaces and its own orientation of the contact, which takes the strain. The learned potential PET-MAD chose each cell's endings and arrangement. Our DFT code then relaxed all but the semiconductor's middle in r²SCAN (PAW, 480 eV). A barrier joins r²SCAN's Fermi level to the bulk's HSE06 band edges through the electrostatic potential in that middle, with spin–orbit coupling in the valence edge. It and the interface energy are means of the cell's two interfaces. The interface energy is against the bulk semiconductor and a bulk supercell of the strained contact that is free to distort, at the chemical potentials given, which are in the middle of any range that is left free, and against the pure element for any added atoms. That supercell has the area in which the cell was searched, and is at least 8 Å thick. The interface energy with no reservoir has each cell at the potentials that favour it least, of those that the two crystals allow. A relaxation has settled once its forces are under 0.12 eV/Å and the next step promises under 0.03 eV, or once they are under 0.35 eV/Å and two steps have gained under 0.03 eV.", "check_against_measurements": {"summary": "The calculated electron barriers were compared with 84 published values, for cleanly laid metals and a few silicides on 16 semiconductors, and their difference between two semiconductors under one contact was 0.42 eV off (root mean square), or 0.38 eV without two partly finished cases. Diamond, SiC, GaN and ZnO were then set aside, as their barriers had been 0.6 to 1.2 eV off in separate checks of changing the contact, and on the other eleven it was 0.30 eV off, against 0.58 eV for predicting none, with barriers that were 0.16 eV too low on average, and nearly 0.4 eV on ZnS, ZnTe and CdTe. The difference between two contacts on one III–V crystal was worse than predicting none, and so was that between two nitrides or other such compounds on Si or Ge. On Ge, counting a later comparison, six of the seven contacts that were calculated under 0.35 eV measure 0.49 to 0.60. The ordered alloys, InAs, GaSb, AlSb, AlP, BP, BAs, BeTe, CdSe, the polar faces of CdS, compound contacts on any of these but Si and Ge, hole barriers, interface energies and the effect of changing the face are unchecked.", "properties": {"electron barrier": {"bar": "missed, with an error in a change of 0.42 eV, against a bar of 0.40 and 1.50 for predicting no change, once two partly finished cases are counted", "least_change_taken_as_resolved": "0.45 eV"}}, "failed": {"a barrier's change between two contacts on one III–V crystal": "an error in a change of 0.22 eV, against a bar of 0.40 and 0.17 for predicting no change", "a barrier's change between two nitrides or other such compounds on Si or Ge": "an error in a change of 0.36 eV, against a bar of 0.40 and 0.26 for predicting no change"}}, "notes": ["every interface is clean and at 0 K; the search lets the outer 3 to 4 Å of each crystal mix, which for a reactive metal can take up most or all of the contact, as that may be only 11 Å thick", "the search is short and can miss the lowest arrangement, and the barriers have no image lowering or band bending", "the k-mesh is shifted to leave out the zone's centre, so states at a band's very edge aren't sampled; a negative barrier means that the Fermi level lies in the band, and its size is rough", "VASP supplied the band edges' small steps from the k-mesh to the true extrema, and the spin–orbit shift"], "caution": "Some of these results are doubtful; see the notes after them.", "electron_barrier_eV": 1.18, "hole_barrier_eV": 0.76, "hse06_band_gap_eV": 1.95, "interface_energy_J_per_m2": 0.57, "interface_energy_with_no_reservoir_J_per_m2": 0.64, "values_are": "means over the cells", "cells_without_a_result": 0, "barrier_standard_error_eV": 0.09, "barrier_standard_error_is": "from these cells' scatter", "chemical_potentials_against_the_elements_eV": {"B": -0.48, "P": -0.48, "Mo": -0.08, "N": -0.08}, "cells": [{"contact_face": "(111)", "contact_strains_percent": [5.9, -5.9], "area_angstrom2": 72.6, "formula": "B80Mo45N54P80", "electron_barrier_eV": 1.05, "hole_barrier_eV": 0.9, "interface_energy_J_per_m2": 0.72, "rough_electron_barriers_at_the_semiconductors_upper_and_lower_faces_from_the_field_in_its_middle_eV": [1.16, 0.93], "k_mesh": [4, 4, 1], "largest_force_eV_per_angstrom": 0.184, "relaxation_settled": false, "thickest_mixed_layer_angstrom": 0.0, "contact_atoms": 99, "contact_atoms_over_3.6_angstrom_from_the_semiconductors": 62, "structure_from_the_learned_potential": {"lattice_angstrom": [[-6.409, 4.532, 0.0], [-3.205, -9.064, 0.0], [-3.283, -2.878, 39.66]], "species": ["N", "N", "N", "N", "N", "N", "N", "N", "N", "Mo", "Mo", "Mo", "Mo", "Mo", "Mo", "Mo", "Mo", "Mo", "N", "N", "N", "N", "N", "N", "N", "N", "N", "B", "B", "P", "P", "B", "B", "P", "B", "P", "P", "P", "B", "B", "B", "P", "P", "P", "P", "B", "B", "B", "P", "P", "B", "P", "B", "B", "B", "P", "P", "P", "B", "B", "B", "P", "P", "P", "P", "B", "B", "B", "P", "B", "P", "B", "P", "B", "P", "B", "P", "B", "P", "B", "P", "B", "P", "B", "P", "B", "P", "B", "P", "B", "P", "B", "P", "B", "P", "B", "P", "B", "P", "B", "P", "B", "P", "B", "P", "B", "P", "B", "P", "B", "P", "B", "P", "B", "P", "B", "P", "B", "P", "B", "P", "B", "P", "B", "P", "B", "P", "B", "P", "B", "P", "B", "P", "B", "P", "B", "P", "B", "P", "B", "P", "B", "P", "B", "P", "B", "P", "P", "P", "B", "P", "B", "B", "B", "P", "B", "P", "B", "P", "B", "B", "P", "P", "P", "P", "B", "B", "P", "B", "B", "P", "P", "B", "B", "P", "B", "P", "B", "P", "P", "P", "P", "B", "P", "B", "B", "B", "N", "N", "N", "N", "N", "N", "N", "N", "N", "Mo", "Mo", "Mo", "Mo", "Mo", "Mo", "Mo", "Mo", "Mo", "N", "N", "N", "N", "N", "N", "N", "N", "N", "Mo", "Mo", "Mo", "Mo", "Mo", "Mo", "Mo", "Mo", "Mo", "N", "N", "N", "N", "N", "N", "N", "N", "N", "Mo", "Mo", "Mo", "Mo", "Mo", "Mo", "Mo", "Mo", "Mo", "N", "N", "N", "N", "N", "N", "N", "N", "N", "Mo", "Mo", "Mo", "Mo", "Mo", "Mo", "Mo", "Mo", "Mo"], "cartesian_positions_angstrom": [[-5.63, 1.61, -16.259], [-6.687, -1.929, -16.2], [-2.898, 1.777, -16.107], [-3.088, -6.318, -16.13], [-0.922, -0.398, -16.123], [-1.79, -3.476, -15.953], [-4.961, -4.284, -16.007], [-7.733, -4.447, -15.95], [-3.324, -1.004, -15.42], [-4.369, 2.763, -14.958], [-7.944, -1.074, -14.729], [-4.749, -6.221, -14.854], [-3.007, -8.16, -14.776], [-6.21, -3.267, -14.656], [-3.49, -3.16, -14.696], [-6.569, 1.285, -14.436], [-1.83, -0.581, -14.165], [-4.691, -0.698, -13.93], [-3.27, -5.064, -13.646], [-6.138, 3.626, -13.725], [-6.269, -5.225, -13.666], [-7.912, -2.755, -13.51], [-1.853, -2.571, -13.49], [-4.613, -7.68, -13.416], [-4.73, 1.381, -13.396], [-4.925, -2.683, -13.299], [-6.713, -0.342, -13.268], [-4.746, -6.938, -12.06], [-8.035, -2.291, -12.045], [-3.234, -5.68, -12.043], [-6.339, -5.792, -12.057], [-1.647, -2.187, -12.062], [-4.718, 2.098, -12.036], [-6.282, 3.279, -12.038], [-4.846, -2.156, -11.922], [-3.22, -0.982, -11.913], [-6.517, -1.102, -11.785], [-7.997, -3.44, -10.474], [-6.379, -4.553, -10.502], [-3.22, -4.507, -10.471], [-6.366, 4.504, -10.482], [-1.556, 1.094, -10.422], [-1.641, -3.363, -10.442], [-4.813, -3.386, -10.414], [-4.793, 1.123, -10.366], [-6.441, 0.08, -10.316], [-3.194, 0.051, -10.328], [-8.006, -2.283, -8.846], [-3.192, -5.662, -8.853], [-6.384, -5.671, -8.855], [-4.776, -6.808, -8.84], [-6.394, 3.387, -8.85], [-1.607, -2.252, -8.823], [-4.804, -2.264, -8.8], [-4.792, 2.276, -8.806], [-6.415, -1.136, -8.786], [-3.201, -1.129, -8.785], [-8.002, -3.409, -7.234], [-3.187, -4.531, -7.232], [-6.392, -4.537, -7.234], [-3.199, -9.062, -7.239], [-4.797, -7.925, -7.22], [-1.594, -3.391, -7.22], [-4.796, -3.404, -7.209], [-4.799, 1.138, -7.205], [-6.408, 0.004, -7.196], [-3.198, 0.004, -7.196], [-4.796, -2.265, -5.609], [-6.41, -5.668, -5.618], [-4.81, 2.267, -5.607], [-6.401, -1.135, -5.603], [-1.596, -2.267, -5.612], [-3.199, -5.665, -5.621], [-4.803, -6.797, -5.612], [-3.192, -1.13, -5.598], [-8.003, -2.271, -5.621], [-6.408, 3.404, -5.621], [-3.205, 0.0, -4.006], [-4.807, -3.399, -4.006], [-6.409, -4.532, -4.006], [-4.807, 1.133, -4.006], [0.0, 0.0, -4.006], [-1.602, -3.399, -4.006], [-3.205, -4.532, -4.006], [-1.602, 1.133, -4.006], [-6.409, 0.0, -4.006], [-8.012, -3.399, -4.006], [-4.807, -6.798, -2.403], [-3.205, -1.133, -2.403], [-4.807, -2.266, -2.403], [-6.409, -5.665, -2.403], [-8.012, -2.266, -2.403], [-6.409, 3.399, -2.403], [-1.602, -2.266, -2.403], [-3.205, -5.665, -2.403], [-4.807, 2.266, -2.403], [-6.409, -1.133, -2.403], [-3.205, -4.532, -0.801], [-1.602, 1.133, -0.801], [-3.205, 0.0, -0.801], [-4.807, -3.399, -0.801], [-6.409, 0.0, -0.801], [-8.012, -3.399, -0.801], [0.0, 0.0, -0.801], [-1.602, -3.399, -0.801], [-6.409, -4.532, -0.801], [-4.807, 1.133, -0.801], [-1.602, -2.266, 0.801], [-3.205, -5.665, 0.801], [-4.807, -6.798, 0.801], [-3.205, -1.133, 0.801], [-4.807, 2.266, 0.801], [-6.409, -1.133, 0.801], [-8.012, -2.266, 0.801], [-6.409, 3.399, 0.801], [-4.807, -2.266, 0.801], [-6.409, -5.665, 0.801], [0.0, 0.0, 2.403], [-1.602, -3.399, 2.403], [-3.205, -4.532, 2.403], [-1.602, 1.133, 2.403], [-6.409, -4.532, 2.403], [-4.807, 1.133, 2.403], [-6.409, 0.0, 2.403], [-8.012, -3.399, 2.403], [-3.205, 0.0, 2.403], [-4.807, -3.399, 2.403], [-8.012, -2.266, 4.006], [-6.409, 3.399, 4.006], [-1.602, -2.266, 4.006], [-3.205, -5.665, 4.006], [-4.807, -2.266, 4.006], [-6.409, -5.665, 4.006], [-4.807, 2.266, 4.006], [-6.409, -1.133, 4.006], [-4.807, -6.798, 4.006], [-3.205, -1.133, 4.006], [-6.412, 0.0, 5.611], [-8.009, -3.403, 5.606], [-0.003, -0.002, 5.619], [-1.603, -3.395, 5.613], [-3.211, -0.009, 5.62], [-4.801, -3.39, 5.617], [-6.402, -4.53, 5.612], [-4.81, 1.135, 5.62], [-3.205, -4.532, 5.599], [-1.612, 1.129, 5.606], [-3.208, -5.673, 7.182], [-3.198, -1.141, 7.228], [-8.011, -2.266, 7.2], [-6.398, -1.138, 7.213], [-4.818, -6.801, 7.207], [-4.792, 2.268, 7.228], [-4.802, -2.265, 7.233], [-6.406, -5.65, 7.229], [-1.589, -2.27, 7.221], [-6.405, 3.399, 7.226], [-3.201, -4.54, 8.759], [-8.022, -3.412, 8.796], [-3.208, -0.014, 8.835], [-6.394, -0.022, 8.836], [-1.63, 1.144, 8.829], [-4.812, 1.13, 8.843], [-4.789, -3.41, 8.834], [-1.587, -3.418, 8.815], [-6.415, -4.519, 8.841], [-3.228, -9.064, 8.837], [-3.207, -5.685, 10.322], [-8.028, -2.24, 10.344], [-4.855, -6.724, 10.391], [-6.371, -1.204, 10.421], [-3.164, -1.173, 10.441], [-4.828, 2.301, 10.443], [-4.756, -2.287, 10.467], [-6.436, 3.403, 10.471], [-1.574, -2.316, 10.434], [-6.466, -5.61, 10.485], [-3.197, -4.702, 11.914], [-8.117, -3.251, 11.946], [-4.871, -7.844, 11.944], [-4.816, 1.071, 11.933], [-4.72, -3.565, 11.963], [-3.18, -0.026, 12.0], [-1.586, -3.609, 11.947], [-3.27, -8.969, 12.024], [-6.343, -0.154, 12.067], [-6.503, -4.376, 12.098], [-3.118, -0.6, 13.414], [-6.105, -0.737, 13.456], [-8.416, -2.468, 13.451], [-6.519, 4.171, 13.48], [-4.931, -7.108, 13.468], [-6.737, -4.755, 13.542], [-4.865, 1.702, 13.505], [-1.46, -2.822, 13.375], [-4.329, -3.361, 13.633], [-3.438, -5.587, 14.04], [-6.516, 2.498, 14.619], [-2.885, -2.273, 14.67], [-6.676, -6.371, 14.717], [-7.441, -1.201, 14.765], [-4.564, -0.042, 14.735], [-1.714, 0.152, 14.764], [-8.329, -4.253, 14.853], [-5.625, -3.788, 15.052], [-4.947, -5.578, 15.537], [-2.441, -4.444, 15.574], [-7.203, -2.886, 16.006], [-3.25, 1.043, 16.154], [-3.546, -8.052, 16.096], [-6.216, 0.685, 16.063], [-4.485, -1.697, 16.132], [-5.058, 3.141, 16.038], [-1.567, -1.442, 16.162], [-6.886, -6.307, 17.563], [-6.386, 2.337, 17.419], [-5.702, -2.641, 17.529], [-8.751, -3.145, 17.627], [-1.75, 0.302, 17.456], [-4.664, 0.046, 17.407], [-7.64, -0.105, 17.339], [-3.91, -4.756, 17.093], [-2.948, -2.231, 17.527], [-3.322, 1.12, 18.752], [-6.185, 0.717, 18.734], [-5.752, -4.708, 18.34], [-8.372, -4.984, 18.535], [-1.466, -1.307, 18.795], [-4.452, -1.529, 18.832], [-7.366, -1.813, 18.637], [-3.728, -6.418, 18.319], [-2.675, -3.904, 18.728], [-7.014, -3.813, 19.765], [-0.388, 0.117, 19.897], [-5.952, -0.88, 20.23], [-2.517, -6.365, 20.007], [-5.124, -6.611, 19.776], [-5.022, 2.153, 19.792], [-1.231, -3.125, 20.158], [-4.445, -3.545, 19.807], [-3.057, -0.525, 20.22], [-6.744, -5.706, 20.921], [-6.411, 2.91, 21.139], [-5.904, -2.767, 21.32], [-8.576, -3.45, 21.264], [-1.806, 0.897, 21.274], [-4.63, 0.551, 21.129], [-7.719, -0.495, 21.111], [-4.048, -5.196, 21.059], [-3.092, -2.451, 21.018], [-7.4, -2.662, 22.875], [-3.579, -7.436, 22.818], [-6.334, 0.664, 22.452], [-2.565, -4.028, 22.401], [-5.618, -4.762, 22.468], [-8.208, -5.346, 22.502], [-1.748, -1.198, 22.318], [-4.436, -1.501, 22.416], [-3.322, 1.768, 22.486]]}, "structure_relaxed_in_r2scan": {"lattice_angstrom": [[-6.409, 4.532, 0.0], [-3.205, -9.064, 0.0], [-3.277, -2.762, 39.671]], "species": ["N", "N", "N", "N", "N", "N", "N", "N", "N", "Mo", "Mo", "Mo", "Mo", "Mo", "Mo", "Mo", "Mo", "Mo", "N", "N", "N", "N", "N", "N", "N", "N", "N", "B", "B", "P", "P", "B", "B", "P", "B", "P", "P", "P", "B", "B", "B", "P", "P", "P", "P", "B", "B", "B", "P", "P", "B", "P", "B", "B", "B", "P", "P", "P", "B", "B", "B", "P", "P", "P", "P", "B", "B", "B", "P", "B", "P", "B", "P", "B", "P", "B", "P", "B", "P", "B", "P", "B", "P", "B", "P", "B", "P", "B", "P", "B", "P", "B", "P", "B", "P", "B", "P", "B", "P", "B", "P", "B", "P", "B", "P", "B", "P", "B", "P", "B", "P", "B", "P", "B", "P", "B", "P", "B", "P", "B", "P", "B", "P", "B", "P", "B", "P", "B", "P", "B", "P", "B", "P", "B", "P", "B", "P", "B", "P", "B", "P", "B", "P", "B", "P", "B", "P", "P", "P", "B", "P", "B", "B", "B", "P", "B", "P", "B", "P", "B", "B", "P", "P", "P", "P", "B", "B", "P", "B", "B", "P", "P", "B", "B", "P", "B", "P", "B", "P", "P", "P", "P", "B", "P", "B", "B", "B", "N", "N", "N", "N", "N", "N", "N", "N", "N", "Mo", "Mo", "Mo", "Mo", "Mo", "Mo", "Mo", "Mo", "Mo", "N", "N", "N", "N", "N", "N", "N", "N", "N", "Mo", "Mo", "Mo", "Mo", "Mo", "Mo", "Mo", "Mo", "Mo", "N", "N", "N", "N", "N", "N", "N", "N", "N", "Mo", "Mo", "Mo", "Mo", "Mo", "Mo", "Mo", "Mo", "Mo", "N", "N", "N", "N", "N", "N", "N", "N", "N", "Mo", "Mo", "Mo", "Mo", "Mo", "Mo", "Mo", "Mo", "Mo"], "cartesian_positions_angstrom": [[-5.591, 1.597, -16.25], [-6.638, -1.824, -16.236], [-2.891, 1.78, -16.103], [-3.046, -6.311, -16.085], [-0.944, -0.417, -16.128], [-1.788, -3.431, -15.959], [-4.938, -4.181, -15.994], [-7.72, -4.366, -15.988], [-3.469, -0.822, -15.393], [-4.324, 2.829, -14.945], [-7.888, -1.063, -14.73], [-4.764, -6.136, -14.856], [-3.075, -8.152, -14.754], [-6.25, -3.176, -14.632], [-3.504, -3.093, -14.658], [-6.57, 1.229, -14.452], [-1.902, -0.59, -14.185], [-4.747, -0.759, -13.822], [-3.241, -5.04, -13.672], [-6.152, 3.66, -13.725], [-6.266, -5.159, -13.656], [-7.949, -2.753, -13.504], [-1.833, -2.552, -13.493], [-4.635, -7.689, -13.431], [-4.728, 1.376, -13.423], [-4.911, -2.752, -13.227], [-6.754, -0.302, -13.202], [-4.76, -6.935, -12.097], [-8.061, -2.286, -12.06], [-3.245, -5.67, -12.064], [-6.35, -5.776, -12.06], [-1.646, -2.178, -12.062], [-4.724, 2.105, -12.08], [-6.287, 3.281, -12.054], [-4.871, -2.193, -11.88], [-3.224, -1.015, -11.879], [-6.539, -1.113, -11.757], [-8.016, -3.441, -10.468], [-6.398, -4.557, -10.487], [-3.224, -4.508, -10.471], [-6.382, 4.498, -10.474], [-1.567, 1.107, -10.416], [-1.635, -3.365, -10.436], [-4.822, -3.399, -10.364], [-4.794, 1.129, -10.376], [-6.437, 0.066, -10.299], [-3.2, 0.051, -10.319], [-8.013, -2.282, -8.846], [-3.201, -5.666, -8.853], [-6.397, -5.672, -8.85], [-4.788, -6.802, -8.833], [-6.408, 3.386, -8.845], [-1.615, -2.256, -8.82], [-4.814, -2.26, -8.78], [-4.804, 2.278, -8.81], [-6.424, -1.135, -8.768], [-3.206, -1.13, -8.775], [-8.017, -3.405, -7.23], [-3.199, -4.535, -7.23], [-6.406, -4.532, -7.235], [-3.21, -9.066, -7.235], [-4.804, -7.926, -7.217], [-1.603, -3.399, -7.218], [-4.804, -3.4, -7.199], [-4.808, 1.143, -7.203], [-6.411, 0.003, -7.187], [-3.208, 0.008, -7.191], [-4.805, -2.266, -5.6], [-6.41, -5.662, -5.62], [-4.81, 2.274, -5.604], [-6.41, -1.134, -5.6], [-1.605, -2.27, -5.613], [-3.202, -5.667, -5.618], [-4.806, -6.796, -5.612], [-3.202, -1.132, -5.6], [-8.01, -2.271, -5.616], [-6.416, 3.401, -5.618], [-3.205, 0.0, -4.006], [-4.807, -3.399, -4.006], [-6.409, -4.532, -4.006], [-4.807, 1.133, -4.006], [0.0, 0.0, -4.006], [-1.602, -3.399, -4.006], [-3.205, -4.532, -4.006], [-1.602, 1.133, -4.006], [-6.409, 0.0, -4.006], [-8.012, -3.399, -4.006], [-4.807, -6.798, -2.403], [-3.205, -1.133, -2.403], [-4.807, -2.266, -2.403], [-6.409, -5.665, -2.403], [-8.012, -2.266, -2.403], [-6.409, 3.399, -2.403], [-1.602, -2.266, -2.403], [-3.205, -5.665, -2.403], [-4.807, 2.266, -2.403], [-6.409, -1.133, -2.403], [-3.205, -4.532, -0.801], [-1.602, 1.133, -0.801], [-3.205, 0.0, -0.801], [-4.807, -3.399, -0.801], [-6.409, 0.0, -0.801], [-8.012, -3.399, -0.801], [0.0, 0.0, -0.801], [-1.602, -3.399, -0.801], [-6.409, -4.532, -0.801], [-4.807, 1.133, -0.801], [-1.602, -2.266, 0.801], [-3.205, -5.665, 0.801], [-4.807, -6.798, 0.801], [-3.205, -1.133, 0.801], [-4.807, 2.266, 0.801], [-6.409, -1.133, 0.801], [-8.012, -2.266, 0.801], [-6.409, 3.399, 0.801], [-4.807, -2.266, 0.801], [-6.409, -5.665, 0.801], [0.0, 0.0, 2.403], [-1.602, -3.399, 2.403], [-3.205, -4.532, 2.403], [-1.602, 1.133, 2.403], [-6.409, -4.532, 2.403], [-4.807, 1.133, 2.403], [-6.409, 0.0, 2.403], [-8.012, -3.399, 2.403], [-3.205, 0.0, 2.403], [-4.807, -3.399, 2.403], [-8.012, -2.266, 4.006], [-6.409, 3.399, 4.006], [-1.602, -2.266, 4.006], [-3.205, -5.665, 4.006], [-4.807, -2.266, 4.006], [-6.409, -5.665, 4.006], [-4.807, 2.266, 4.006], [-6.409, -1.133, 4.006], [-4.807, -6.798, 4.006], [-3.205, -1.133, 4.006], [-6.413, -0.002, 5.613], [-8.008, -3.402, 5.606], [0.002, -0.001, 5.616], [-1.605, -3.398, 5.608], [-3.208, -0.004, 5.613], [-4.807, -3.406, 5.608], [-6.409, -4.538, 5.616], [-4.81, 1.131, 5.611], [-3.203, -4.534, 5.602], [-1.606, 1.127, 5.607], [-3.206, -5.669, 7.196], [-3.205, -1.138, 7.217], [-8.014, -2.269, 7.207], [-6.405, -1.138, 7.216], [-4.808, -6.804, 7.208], [-4.807, 2.263, 7.22], [-4.806, -2.27, 7.214], [-6.408, -5.67, 7.224], [-1.596, -2.267, 7.21], [-6.41, 3.402, 7.228], [-3.199, -4.528, 8.781], [-8.015, -3.415, 8.803], [-3.202, -0.012, 8.827], [-6.394, -0.011, 8.826], [-1.624, 1.136, 8.816], [-4.803, 1.131, 8.825], [-4.796, -3.412, 8.816], [-1.59, -3.413, 8.798], [-6.413, -4.527, 8.829], [-3.223, -9.061, 8.842], [-3.2, -5.687, 10.343], [-8.018, -2.232, 10.347], [-4.833, -6.734, 10.374], [-6.373, -1.189, 10.407], [-3.18, -1.167, 10.429], [-4.818, 2.298, 10.42], [-4.767, -2.29, 10.437], [-6.427, 3.39, 10.456], [-1.59, -2.309, 10.413], [-6.446, -5.618, 10.463], [-3.177, -4.663, 11.951], [-8.1, -3.272, 11.942], [-4.843, -7.856, 11.928], [-4.818, 1.093, 11.92], [-4.719, -3.529, 11.956], [-3.174, 0.012, 11.997], [-1.576, -3.585, 11.911], [-3.24, -8.991, 12.024], [-6.343, -0.122, 12.039], [-6.483, -4.381, 12.075], [-3.103, -0.509, 13.411], [-6.165, -0.682, 13.448], [-8.388, -2.517, 13.464], [-6.466, 4.148, 13.466], [-4.909, -7.14, 13.461], [-6.643, -4.788, 13.5], [-4.881, 1.72, 13.484], [-1.505, -2.82, 13.355], [-4.449, -3.139, 13.591], [-3.449, -5.709, 14.052], [-6.617, 2.486, 14.561], [-2.88, -2.171, 14.643], [-6.692, -6.373, 14.699], [-7.499, -1.125, 14.746], [-4.612, 0.016, 14.706], [-1.613, 0.124, 14.728], [-8.194, -4.209, 14.852], [-5.625, -3.716, 15.0], [-4.951, -5.542, 15.506], [-2.435, -4.334, 15.527], [-7.153, -2.852, 16.06], [-3.214, 1.011, 16.12], [-3.479, -8.159, 16.146], [-6.194, 0.711, 16.093], [-4.471, -1.746, 16.094], [-5.062, 3.14, 15.984], [-1.564, -1.448, 16.166], [-6.867, -6.269, 17.609], [-6.36, 2.384, 17.39], [-5.64, -2.625, 17.575], [-8.693, -3.062, 17.656], [-1.715, 0.297, 17.41], [-4.655, 0.064, 17.36], [-7.608, -0.128, 17.309], [-3.862, -4.834, 17.023], [-2.947, -2.248, 17.525], [-3.351, 1.139, 18.72], [-6.191, 0.737, 18.672], [-5.71, -4.622, 18.364], [-8.351, -4.995, 18.517], [-1.471, -1.266, 18.761], [-4.435, -1.475, 18.812], [-7.321, -1.776, 18.674], [-3.73, -6.416, 18.293], [-2.659, -3.916, 18.717], [-7.041, -3.726, 19.772], [-0.431, 0.103, 19.949], [-5.938, -0.61, 20.297], [-2.527, -6.28, 19.996], [-5.146, -6.552, 19.709], [-5.02, 2.139, 19.798], [-1.178, -3.068, 20.135], [-4.49, -3.44, 19.863], [-3.053, -0.412, 20.247], [-6.795, -5.646, 20.915], [-6.38, 2.918, 21.208], [-5.886, -2.59, 21.248], [-8.586, -3.388, 21.221], [-1.824, 1.015, 21.261], [-4.546, 0.663, 21.248], [-7.773, -0.428, 21.116], [-4.094, -5.199, 20.956], [-3.001, -2.324, 21.066], [-7.359, -2.502, 22.758], [-3.556, -7.224, 22.726], [-6.274, 0.841, 22.582], [-2.478, -3.908, 22.504], [-5.5, -4.615, 22.376], [-8.11, -5.165, 22.501], [-1.715, -0.98, 22.278], [-4.372, -1.368, 22.453], [-3.294, 1.964, 22.505]]}}, {"contact_face": "(110)", "contact_strains_percent": [4.8, 4.8], "area_angstrom2": 29.0, "formula": "B28Mo16N18P28", "electron_barrier_eV": 1.36, "hole_barrier_eV": 0.58, "interface_energy_J_per_m2": 0.36, "rough_electron_barriers_at_the_semiconductors_upper_and_lower_faces_from_the_field_in_its_middle_eV": [1.42, 1.31], "k_mesh": [6, 6, 1], "largest_force_eV_per_angstrom": 0.088, "relaxation_settled": true, "thickest_mixed_layer_angstrom": 0.0, "contact_atoms": 34, "contact_atoms_over_3.6_angstrom_from_the_semiconductors": 20, "structure_from_the_learned_potential": {"lattice_angstrom": [[3.205, 4.532, 0.0], [-3.205, 4.532, 0.0], [1.585, -2.173, 35.355]], "species": ["Mo", "Mo", "N", "N", "N", "N", "Mo", "Mo", "Mo", "N", "N", "B", "B", "P", "P", "P", "P", "B", "B", "B", "B", "P", "P", "P", "P", "B", "B", "B", "P", "B", "P", "B", "P", "B", "P", "B", "P", "B", "P", "B", "P", "B", "P", "B", "P", "B", "P", "B", "P", "B", "P", "B", "P", "B", "P", "B", "P", "B", "P", "B", "B", "P", "P", "P", "P", "B", "B", "N", "N", "Mo", "Mo", "Mo", "N", "N", "N", "N", "Mo", "Mo", "N", "N", "Mo", "Mo", "N", "N", "Mo", "Mo", "N", "N", "Mo", "Mo"], "cartesian_positions_angstrom": [[-1.591, 3.908, -16.462], [1.611, 4.018, -16.357], [1.611, 6.304, -16.45], [-1.592, 6.363, -16.277], [-0.058, 3.816, -15.086], [0.076, 8.348, -15.088], [0.138, 5.885, -14.891], [-0.113, 1.357, -14.891], [1.613, 3.925, -13.794], [-1.596, 6.257, -13.586], [1.614, 5.982, -13.406], [-1.592, 2.28, -12.116], [-1.593, 6.712, -12.121], [0.019, 3.409, -11.97], [0.003, 7.939, -11.968], [-1.595, 5.638, -10.46], [1.611, 5.675, -10.446], [0.018, 4.531, -10.404], [3.203, 4.53, -10.404], [1.608, 2.267, -8.853], [-1.596, 2.272, -8.835], [0.004, 7.936, -8.81], [0.007, 3.404, -8.81], [-1.598, 5.666, -7.232], [1.606, 5.668, -7.223], [0.002, 0.0, -7.211], [0.005, 4.532, -7.211], [1.605, 2.266, -5.617], [0.002, 7.933, -5.61], [-1.6, 2.267, -5.614], [0.003, 3.401, -5.61], [0.0, 0.0, -4.006], [-1.602, 5.665, -4.006], [0.0, 4.532, -4.006], [1.602, 5.665, -4.006], [1.602, 2.266, -2.403], [0.0, 7.931, -2.403], [1.602, 6.798, -2.403], [0.0, 3.399, -2.403], [3.205, 4.532, -0.801], [-1.602, 5.665, -0.801], [0.0, 4.532, -0.801], [1.602, 5.665, -0.801], [1.602, 2.266, 0.801], [0.0, 7.931, 0.801], [-1.602, 2.266, 0.801], [0.0, 3.399, 0.801], [0.0, 0.0, 2.403], [-1.602, 5.665, 2.403], [0.0, 4.532, 2.403], [1.602, 5.665, 2.403], [1.602, 2.266, 4.006], [0.0, 7.931, 4.006], [1.602, 6.798, 4.006], [0.0, 3.399, 4.006], [-0.002, 0.001, 5.621], [-1.604, 5.666, 5.598], [-0.002, 4.528, 5.637], [1.599, 5.665, 5.598], [1.607, 2.257, 7.191], [-1.616, 2.255, 7.191], [-0.005, 3.365, 7.249], [-0.004, 7.933, 7.232], [1.588, 5.66, 8.752], [-1.598, 5.665, 8.755], [-0.006, 4.443, 8.914], [-0.004, -0.003, 8.912], [-0.003, 8.221, 10.192], [-0.005, 4.001, 10.395], [-0.006, 6.194, 10.577], [-1.709, 3.644, 11.708], [1.706, 3.637, 11.709], [1.643, 6.082, 11.81], [-1.651, 6.08, 11.819], [-0.001, 4.053, 13.164], [-0.008, 8.883, 13.074], [-0.01, 1.87, 13.004], [-0.002, 6.194, 13.247], [-1.738, 6.114, 14.637], [1.727, 6.116, 14.642], [-1.791, 3.7, 14.503], [1.789, 3.695, 14.507], [-0.006, 8.542, 16.126], [-0.007, 3.983, 15.942], [-0.005, 6.346, 15.848], [-0.004, 1.777, 16.273], [-1.474, 6.082, 17.426], [1.459, 6.083, 17.426], [-1.398, 3.691, 17.574], [1.396, 3.696, 17.579]]}, "structure_relaxed_in_r2scan": {"lattice_angstrom": [[3.205, 4.532, 0.0], [-3.205, 4.532, 0.0], [1.604, -2.078, 35.367]], "species": ["Mo", "Mo", "N", "N", "N", "N", "Mo", "Mo", "Mo", "N", "N", "B", "B", "P", "P", "P", "P", "B", "B", "B", "B", "P", "P", "P", "P", "B", "B", "B", "P", "B", "P", "B", "P", "B", "P", "B", "P", "B", "P", "B", "P", "B", "P", "B", "P", "B", "P", "B", "P", "B", "P", "B", "P", "B", "P", "B", "P", "B", "P", "B", "B", "P", "P", "P", "P", "B", "B", "N", "N", "Mo", "Mo", "Mo", "N", "N", "N", "N", "Mo", "Mo", "N", "N", "Mo", "Mo", "N", "N", "Mo", "Mo", "N", "N", "Mo", "Mo"], "cartesian_positions_angstrom": [[-1.603, 3.921, -16.465], [1.602, 4.038, -16.248], [1.602, 6.301, -16.491], [-1.602, 6.398, -16.255], [-0.08, 3.843, -15.072], [0.079, 8.376, -15.072], [0.115, 5.909, -14.888], [-0.115, 1.377, -14.887], [1.602, 3.942, -13.759], [-1.602, 6.205, -13.582], [1.602, 6.027, -13.434], [-1.6, 2.278, -12.153], [-1.603, 6.682, -12.136], [0.013, 3.392, -11.955], [-0.011, 7.921, -11.958], [-1.601, 5.627, -10.451], [1.605, 5.68, -10.444], [0.019, 4.529, -10.399], [3.19, 4.526, -10.401], [1.604, 2.258, -8.848], [-1.601, 2.276, -8.834], [-0.005, 7.93, -8.804], [0.008, 3.397, -8.805], [-1.603, 5.661, -7.223], [1.604, 5.668, -7.222], [-0.002, -0.004, -7.206], [0.004, 4.532, -7.212], [1.6, 2.267, -5.615], [0.001, 7.928, -5.605], [-1.6, 2.264, -5.614], [-0.001, 3.402, -5.609], [0.0, 0.0, -4.006], [-1.602, 5.665, -4.006], [0.0, 4.532, -4.006], [1.602, 5.665, -4.006], [1.602, 2.266, -2.403], [0.0, 7.931, -2.403], [1.602, 6.798, -2.403], [0.0, 3.399, -2.403], [3.205, 4.532, -0.801], [-1.602, 5.665, -0.801], [0.0, 4.532, -0.801], [1.602, 5.665, -0.801], [1.602, 2.266, 0.801], [0.0, 7.931, 0.801], [-1.602, 2.266, 0.801], [0.0, 3.399, 0.801], [0.0, 0.0, 2.403], [-1.602, 5.665, 2.403], [0.0, 4.532, 2.403], [1.602, 5.665, 2.403], [1.602, 2.266, 4.006], [0.0, 7.931, 4.006], [1.602, 6.798, 4.006], [0.0, 3.399, 4.006], [-0.002, 0.004, 5.626], [-1.598, 5.659, 5.597], [0.002, 4.526, 5.627], [1.598, 5.663, 5.597], [1.613, 2.262, 7.189], [-1.616, 2.264, 7.189], [-0.002, 3.36, 7.224], [-0.001, 7.949, 7.244], [1.579, 5.672, 8.757], [-1.583, 5.664, 8.757], [0.001, 4.447, 8.873], [-0.005, -0.004, 8.978], [-0.0, 8.237, 10.244], [0.001, 3.942, 10.31], [-0.002, 6.307, 10.576], [-1.497, 3.717, 11.729], [1.515, 3.701, 11.736], [1.636, 6.103, 11.782], [-1.644, 6.088, 11.794], [0.006, 4.121, 13.318], [-0.005, 8.856, 13.009], [-0.014, 1.884, 12.953], [-0.008, 6.331, 13.271], [-1.722, 6.216, 14.629], [1.719, 6.213, 14.63], [-1.813, 3.763, 14.532], [1.819, 3.762, 14.537], [0.004, 8.682, 16.091], [0.002, 4.131, 16.065], [-0.0, 6.454, 15.886], [0.0, 1.916, 16.302], [-1.474, 6.245, 17.458], [1.476, 6.246, 17.459], [-1.398, 3.79, 17.664], [1.402, 3.79, 17.663]]}}, {"contact_face": "(111)", "contact_strains_percent": [7.0, -4.2], "area_angstrom2": 58.1, "formula": "B56Mo35N42P56", "electron_barrier_eV": 1.14, "hole_barrier_eV": 0.81, "interface_energy_J_per_m2": 0.64, "rough_electron_barriers_at_the_semiconductors_upper_and_lower_faces_from_the_field_in_its_middle_eV": [0.93, 1.35], "k_mesh": [6, 4, 1], "largest_force_eV_per_angstrom": 0.42, "relaxation_settled": false, "thickest_mixed_layer_angstrom": 0.0, "contact_atoms": 77, "contact_atoms_over_3.6_angstrom_from_the_semiconductors": 48, "structure_from_the_learned_potential": {"lattice_angstrom": [[3.205, 4.532, 0.0], [-9.614, 4.532, 0.0], [0.458, -1.529, 36.199]], "species": ["N", "N", "N", "N", "N", "N", "N", "Mo", "Mo", "Mo", "Mo", "Mo", "Mo", "Mo", "N", "N", "N", "N", "N", "N", "N", "B", "P", "B", "B", "B", "P", "P", "P", "P", "B", "P", "B", "B", "P", "P", "B", "B", "P", "B", "P", "P", "B", "B", "P", "P", "B", "B", "P", "B", "P", "P", "B", "B", "P", "B", "P", "B", "P", "B", "P", "B", "P", "B", "P", "B", "P", "B", "P", "B", "P", "B", "P", "B", "P", "B", "P", "B", "P", "B", "P", "B", "P", "B", "P", "B", "P", "B", "P", "B", "P", "B", "P", "B", "P", "B", "P", "B", "P", "B", "P", "B", "P", "B", "P", "B", "P", "B", "P", "B", "P", "B", "P", "B", "P", "B", "P", "B", "P", "P", "B", "B", "P", "P", "B", "P", "P", "B", "P", "P", "B", "B", "B", "N", "N", "N", "N", "N", "N", "N", "Mo", "Mo", "Mo", "Mo", "Mo", "Mo", "Mo", "N", "N", "N", "N", "N", "N", "N", "Mo", "Mo", "Mo", "Mo", "Mo", "Mo", "Mo", "N", "N", "N", "N", "N", "N", "N", "Mo", "Mo", "Mo", "Mo", "Mo", "Mo", "Mo", "N", "N", "N", "N", "N", "N", "N", "Mo", "Mo", "Mo", "Mo", "Mo", "Mo", "Mo"], "cartesian_positions_angstrom": [[-5.421, 6.788, -16.104], [-8.407, 5.582, -15.973], [-0.585, 6.092, -16.005], [-3.244, 5.064, -16.061], [-6.099, 4.236, -15.629], [-1.433, 2.539, -15.681], [2.293, 3.76, -15.045], [-4.326, 3.331, -15.107], [0.442, 2.698, -14.799], [-3.706, 7.003, -14.846], [-1.517, 4.618, -14.828], [0.971, 5.38, -14.788], [-6.516, 5.888, -14.498], [-8.949, 4.668, -13.938], [-1.946, 6.451, -13.74], [-3.02, 3.807, -13.668], [-0.055, 4.197, -13.388], [-7.007, 4.066, -13.425], [-4.957, 6.197, -13.407], [-8.023, 6.353, -13.277], [-0.927, 1.438, -13.35], [-1.697, 6.824, -12.264], [-3.128, 3.196, -12.139], [-1.396, 2.127, -12.071], [-4.856, 6.707, -11.977], [1.653, 2.424, -11.912], [-6.521, 3.391, -11.94], [-6.325, 8.014, -11.875], [0.022, 3.468, -11.875], [-1.65, 5.675, -10.558], [-3.182, 4.447, -10.537], [-4.803, 5.564, -10.446], [-6.448, 4.545, -10.4], [-0.006, 4.624, -10.387], [-7.995, 5.727, -10.364], [-1.547, 1.123, -10.393], [-9.56, 4.567, -10.305], [-1.62, 6.794, -8.897], [-3.199, 3.376, -8.879], [-4.798, 6.752, -8.833], [-6.427, 3.382, -8.828], [0.002, 3.435, -8.808], [1.62, 2.312, -8.778], [-1.584, 2.28, -8.819], [-6.374, 7.931, -8.765], [-1.608, 5.67, -7.26], [-3.203, 4.52, -7.252], [-6.413, 4.526, -7.218], [-4.803, 5.647, -7.22], [0.001, 4.554, -7.209], [-8.006, 5.679, -7.196], [-1.59, 1.14, -7.213], [0.018, 0.004, -7.183], [-4.803, 6.791, -5.614], [-6.408, 3.396, -5.613], [-4.809, 2.261, -5.631], [-3.204, 3.399, -5.629], [-8.009, 6.807, -5.6], [-6.404, 7.93, -5.595], [-1.6, 2.27, -5.61], [-0.001, 3.408, -5.61], [-6.409, 4.532, -4.006], [-4.807, 5.665, -4.006], [-3.205, 4.532, -4.006], [-1.602, 5.665, -4.006], [-9.614, 4.532, -4.006], [-8.012, 5.665, -4.006], [0.0, 4.532, -4.006], [-1.602, 1.133, -4.006], [-4.807, 6.798, -2.403], [-6.409, 3.399, -2.403], [-4.807, 2.266, -2.403], [-3.205, 3.399, -2.403], [-8.012, 6.798, -2.403], [-6.409, 7.931, -2.403], [-1.602, 2.266, -2.403], [0.0, 3.399, -2.403], [-6.409, 4.532, -0.801], [-4.807, 5.665, -0.801], [-3.205, 4.532, -0.801], [-1.602, 5.665, -0.801], [-6.409, 9.064, -0.801], [-8.012, 5.665, -0.801], [0.0, 4.532, -0.801], [-1.602, 1.133, -0.801], [-4.807, 6.798, 0.801], [-6.409, 3.399, 0.801], [-4.807, 2.266, 0.801], [-3.205, 3.399, 0.801], [-8.012, 6.798, 0.801], [-6.409, 7.931, 0.801], [-1.602, 2.266, 0.801], [0.0, 3.399, 0.801], [-6.409, 4.532, 2.403], [-4.807, 5.665, 2.403], [-3.205, 4.532, 2.403], [-1.602, 5.665, 2.403], [-9.614, 4.532, 2.403], [-8.012, 5.665, 2.403], [0.0, 4.532, 2.403], [-1.602, 1.133, 2.403], [-4.807, 6.798, 4.006], [-6.409, 3.399, 4.006], [-4.807, 2.266, 4.006], [-3.205, 3.399, 4.006], [-8.012, 6.798, 4.006], [-6.409, 7.931, 4.006], [-1.602, 2.266, 4.006], [0.0, 3.399, 4.006], [-6.402, 4.524, 5.608], [-4.807, 5.652, 5.58], [-3.215, 4.511, 5.63], [-1.61, 5.643, 5.639], [-9.619, 4.554, 5.604], [-8.004, 5.667, 5.604], [-0.004, 4.524, 5.622], [-1.615, 1.137, 5.615], [-4.813, 6.831, 7.128], [-6.398, 3.358, 7.2], [-0.011, 3.389, 7.228], [-1.621, 2.265, 7.225], [1.617, 2.322, 7.174], [-6.401, 7.955, 7.194], [-3.225, 3.357, 7.242], [-1.606, 6.759, 7.278], [-4.81, 5.644, 8.604], [-7.934, 5.679, 8.668], [-6.374, 4.509, 8.75], [-1.648, 1.171, 8.838], [-1.63, 5.56, 8.865], [0.004, 0.084, 8.773], [-3.263, 4.47, 8.849], [-0.022, 4.416, 8.917], [-4.917, 6.399, 10.093], [-0.129, 3.59, 10.204], [-6.27, 4.062, 10.208], [-6.409, 8.691, 10.214], [-3.39, 4.017, 10.309], [-7.88, 6.326, 10.244], [-1.766, 6.0, 10.512], [-0.233, 1.577, 10.897], [-4.758, 8.109, 11.22], [1.648, 3.546, 11.341], [-4.877, 3.207, 11.561], [-3.625, 5.67, 11.52], [-6.272, 5.67, 11.564], [-1.649, 3.959, 11.608], [0.126, 4.112, 12.764], [-7.444, 6.88, 12.889], [-0.591, 0.881, 12.778], [-3.003, 2.78, 12.789], [-2.478, 6.43, 13.102], [-4.96, 5.235, 13.142], [-8.051, 3.484, 13.154], [-5.796, 6.745, 14.312], [-6.158, 3.731, 13.896], [1.758, 4.024, 14.132], [-8.325, 5.331, 13.764], [-0.747, 5.555, 13.807], [-1.161, 2.751, 13.826], [-3.201, 4.526, 13.952], [-4.011, 6.908, 15.406], [-4.574, 3.703, 15.438], [-6.32, 8.772, 15.518], [-6.952, 5.219, 15.435], [-2.294, 1.346, 15.213], [0.544, 2.462, 15.2], [-1.927, 5.072, 15.532], [-7.236, 7.055, 16.431], [-7.878, 3.771, 16.722], [-0.134, 4.182, 16.079], [-0.599, 1.338, 16.649], [-2.448, 6.723, 16.773], [-2.612, 3.12, 16.189], [-5.161, 5.475, 16.574], [-5.877, 7.158, 18.103], [-6.269, 4.12, 17.996], [1.428, 4.392, 17.727], [-8.38, 5.821, 17.772], [-0.536, 6.544, 17.679], [-1.269, 3.383, 17.743], [-3.569, 5.137, 17.831], [0.462, 2.911, 18.973], [-6.405, 9.095, 18.95], [-1.8, 5.132, 18.849], [-2.023, 1.801, 18.917], [-3.92, 6.857, 19.054], [-4.579, 3.43, 18.964], [-6.93, 5.787, 19.345]]}, "structure_relaxed_in_r2scan": {"lattice_angstrom": [[3.205, 4.532, 0.0], [-9.614, 4.532, 0.0], [0.789, -1.289, 36.216]], "species": ["N", "N", "N", "N", "N", "N", "N", "Mo", "Mo", "Mo", "Mo", "Mo", "Mo", "Mo", "N", "N", "N", "N", "N", "N", "N", "B", "P", "B", "B", "B", "P", "P", "P", "P", "B", "P", "B", "B", "P", "P", "B", "B", "P", "B", "P", "P", "B", "B", "P", "P", "B", "B", "P", "B", "P", "P", "B", "B", "P", "B", "P", "B", "P", "B", "P", "B", "P", "B", "P", "B", "P", "B", "P", "B", "P", "B", "P", "B", "P", "B", "P", "B", "P", "B", "P", "B", "P", "B", "P", "B", "P", "B", "P", "B", "P", "B", "P", "B", "P", "B", "P", "B", "P", "B", "P", "B", "P", "B", "P", "B", "P", "B", "P", "B", "P", "B", "P", "B", "P", "B", "P", "B", "P", "P", "B", "B", "P", "P", "B", "P", "P", "B", "P", "P", "B", "B", "B", "N", "N", "N", "N", "N", "N", "N", "Mo", "Mo", "Mo", "Mo", "Mo", "Mo", "Mo", "N", "N", "N", "N", "N", "N", "N", "Mo", "Mo", "Mo", "Mo", "Mo", "Mo", "Mo", "N", "N", "N", "N", "N", "N", "N", "Mo", "Mo", "Mo", "Mo", "Mo", "Mo", "Mo", "N", "N", "N", "N", "N", "N", "N", "Mo", "Mo", "Mo", "Mo", "Mo", "Mo", "Mo"], "cartesian_positions_angstrom": [[-5.593, 6.67, -16.06], [-8.548, 5.591, -15.995], [-0.564, 6.182, -16.142], [-3.393, 5.056, -16.0], [-6.302, 4.168, -15.684], [-1.247, 2.624, -16.0], [2.198, 3.963, -15.152], [-4.447, 3.329, -15.069], [0.373, 2.788, -14.767], [-3.882, 6.987, -14.781], [-1.554, 4.688, -14.796], [0.956, 5.482, -14.841], [-6.499, 5.774, -14.432], [-8.988, 4.675, -13.998], [-2.022, 6.408, -13.711], [-2.992, 3.624, -13.744], [-0.038, 4.318, -13.397], [-7.077, 4.025, -13.388], [-4.982, 6.09, -13.287], [-8.022, 6.385, -13.336], [-0.943, 1.522, -13.403], [-1.731, 6.822, -12.256], [-3.136, 3.159, -12.142], [-1.384, 2.177, -12.084], [-4.877, 6.69, -11.914], [1.634, 2.427, -11.956], [-6.548, 3.364, -11.905], [-6.348, 8.014, -11.887], [0.027, 3.51, -11.896], [-1.653, 5.674, -10.525], [-3.188, 4.445, -10.536], [-4.814, 5.56, -10.387], [-6.465, 4.533, -10.372], [-0.0, 4.628, -10.379], [-8.011, 5.732, -10.381], [-1.543, 1.146, -10.402], [-9.572, 4.568, -10.31], [-1.626, 6.791, -8.873], [-3.201, 3.374, -8.88], [-4.806, 6.748, -8.799], [-6.432, 3.375, -8.802], [-0.001, 3.438, -8.806], [1.605, 2.3, -8.783], [-1.586, 2.281, -8.815], [-6.385, 7.926, -8.775], [-1.621, 5.656, -7.246], [-3.212, 4.502, -7.242], [-6.414, 4.519, -7.205], [-4.806, 5.637, -7.203], [-0.005, 4.548, -7.208], [-8.002, 5.674, -7.193], [-1.593, 1.134, -7.209], [0.015, 0.002, -7.192], [-4.807, 6.783, -5.608], [-6.419, 3.396, -5.605], [-4.819, 2.26, -5.628], [-3.208, 3.391, -5.617], [-8.004, 6.805, -5.599], [-6.398, 7.937, -5.599], [-1.598, 2.27, -5.61], [0.005, 3.409, -5.607], [-6.409, 4.532, -4.006], [-4.807, 5.665, -4.006], [-3.205, 4.532, -4.006], [-1.602, 5.665, -4.006], [-9.614, 4.532, -4.006], [-8.012, 5.665, -4.006], [0.0, 4.532, -4.006], [-1.602, 1.133, -4.006], [-4.807, 6.798, -2.403], [-6.409, 3.399, -2.403], [-4.807, 2.266, -2.403], [-3.205, 3.399, -2.403], [-8.012, 6.798, -2.403], [-6.409, 7.931, -2.403], [-1.602, 2.266, -2.403], [0.0, 3.399, -2.403], [-6.409, 4.532, -0.801], [-4.807, 5.665, -0.801], [-3.205, 4.532, -0.801], [-1.602, 5.665, -0.801], [-6.409, 9.064, -0.801], [-8.012, 5.665, -0.801], [0.0, 4.532, -0.801], [-1.602, 1.133, -0.801], [-4.807, 6.798, 0.801], [-6.409, 3.399, 0.801], [-4.807, 2.266, 0.801], [-3.205, 3.399, 0.801], [-8.012, 6.798, 0.801], [-6.409, 7.931, 0.801], [-1.602, 2.266, 0.801], [0.0, 3.399, 0.801], [-6.409, 4.532, 2.403], [-4.807, 5.665, 2.403], [-3.205, 4.532, 2.403], [-1.602, 5.665, 2.403], [-9.614, 4.532, 2.403], [-8.012, 5.665, 2.403], [0.0, 4.532, 2.403], [-1.602, 1.133, 2.403], [-4.807, 6.798, 4.006], [-6.409, 3.399, 4.006], [-4.807, 2.266, 4.006], [-3.205, 3.399, 4.006], [-8.012, 6.798, 4.006], [-6.409, 7.931, 4.006], [-1.602, 2.266, 4.006], [0.0, 3.399, 4.006], [-6.403, 4.534, 5.607], [-4.804, 5.665, 5.58], [-3.212, 4.52, 5.629], [-1.602, 5.65, 5.634], [-9.62, 4.552, 5.604], [-8.004, 5.668, 5.605], [-0.003, 4.526, 5.603], [-1.612, 1.133, 5.601], [-4.802, 6.832, 7.131], [-6.386, 3.367, 7.192], [-0.017, 3.391, 7.193], [-1.626, 2.269, 7.188], [1.609, 2.309, 7.186], [-6.401, 7.955, 7.192], [-3.216, 3.371, 7.238], [-1.598, 6.771, 7.259], [-4.78, 5.656, 8.609], [-7.924, 5.664, 8.707], [-6.333, 4.51, 8.779], [-1.673, 1.178, 8.792], [-1.616, 5.585, 8.855], [-0.012, 0.08, 8.793], [-3.237, 4.496, 8.865], [-0.023, 4.434, 8.858], [-4.866, 6.436, 10.079], [-0.122, 3.625, 10.133], [-6.209, 4.054, 10.224], [-6.488, 8.646, 10.214], [-3.356, 4.046, 10.318], [-7.88, 6.279, 10.293], [-1.709, 6.018, 10.499], [-0.284, 1.612, 10.799], [-4.773, 8.185, 11.1], [1.561, 3.54, 11.328], [-4.787, 3.228, 11.566], [-3.581, 5.748, 11.544], [-6.177, 5.67, 11.56], [-1.581, 3.999, 11.578], [0.157, 4.165, 12.811], [-7.411, 6.922, 12.863], [-0.519, 0.982, 12.776], [-2.945, 2.805, 12.78], [-2.429, 6.474, 13.115], [-4.972, 5.402, 13.217], [-7.996, 3.558, 13.058], [-5.769, 6.902, 14.306], [-6.121, 3.803, 13.872], [1.784, 4.114, 14.099], [-8.266, 5.387, 13.722], [-0.71, 5.613, 13.814], [-1.113, 2.797, 13.784], [-3.22, 4.544, 13.899], [-3.996, 7.038, 15.446], [-4.521, 3.76, 15.41], [-6.195, 8.778, 15.494], [-6.87, 5.321, 15.398], [-2.217, 1.402, 15.237], [0.567, 2.516, 15.225], [-1.905, 5.117, 15.483], [-7.254, 7.185, 16.344], [-7.732, 3.961, 16.83], [-0.077, 4.274, 16.063], [-0.555, 1.394, 16.673], [-2.406, 6.801, 16.79], [-2.568, 3.176, 16.187], [-5.136, 5.637, 16.53], [-5.734, 7.073, 18.005], [-6.006, 4.126, 17.956], [1.485, 4.238, 17.546], [-8.308, 5.899, 17.915], [-0.471, 6.557, 17.658], [-1.213, 3.499, 17.691], [-3.458, 5.271, 17.834], [0.455, 2.993, 19.014], [-6.426, 8.981, 18.68], [-1.665, 5.297, 18.852], [-2.056, 2.08, 19.067], [-3.79, 7.009, 19.005], [-4.315, 3.55, 19.032], [-6.707, 5.892, 19.478]]}}], "notes_on_the_results": {"notes": ["the relaxation of cells 1 and 3 stopped before it had settled, so those values aren't a fully relaxed interface's", "at this strain the contact's ideal crystal is unstable, and distorts in the cell as it does in the bulk; the interface energy is rough, since a thin film needn't distort just as that bulk does, and each 0.03 eV an atom between them is worth about 0.3 J/m², or 54% of the interface energy", "the search could add or remove atoms at the chemical potentials given, as if from a reservoir, and the interface energy includes what that gained; had the two crystals been their only source, with pure elements left over, the same cells would give 0.64 J/m², or less if those elements reacted in turn", "the learned potential has this contact's own cell up to 44% from r²SCAN's, so its choice of cells is less sure"]}, "run_times": ["structure search with the learned potential PET-MAD, 5 runs (90 to 259 atoms): 368 to 1,322 s each on 16 vCPUs (AMD EPYC).", "r²SCAN relaxation in our DFT code, 3 runs (90 to 259 atoms): 243 to 796 s each on 16 vCPUs (AMD EPYC, Intel Xeon).", "r²SCAN single point in our DFT code (259 atoms): 1,255 s on 16 vCPUs (AMD EPYC).", "r²SCAN single point in our DFT code, 2 runs (90 to 189 atoms): 88 to 192 s each on 16 vCPUs (AMD EPYC).", "r²SCAN single points of the bulk references in our DFT code (2 atoms): 6 s on 16 vCPUs (AMD EPYC).", "relaxation of the strained bulk contact with the learned potential PET-MAD, 3 runs (2 atoms): 16 to 21 s each on 4 vCPUs (Intel Xeon).", "relaxations of a shaken bulk supercell with the learned potential PET-MAD, 3 runs (24 to 72 atoms): 35 to 98 s each on 16 vCPUs (Intel Xeon).", "r²SCAN relaxation of a bulk supercell of the contact in our DFT code, 3 runs (24 to 72 atoms): 207 to 433 s each on 16 vCPUs (AMD EPYC, Intel Xeon).", "r²SCAN single point of a bulk supercell of the contact in our DFT code, 6 runs (24 to 72 atoms): 16 to 258 s each on 16 vCPUs (AMD EPYC, Intel Xeon)."]}